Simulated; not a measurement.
{"formula": "InGaN2", "space_group": "Pmc2_1", "property": "point defect", "of": {"defect": "N on In's site"}, "method": {"name": "r²SCAN supercell at one k-point, searched from several starting structures in PBEsol, corrected for its size, and set against HSE06's band edges", "program": "VASP 6.6.1, with our DFT code for the band edges and the permittivity, and pydefect 0.10.1 for the correction", "known_error": "This sort of defect wasn't checked systematically, but donors' levels deeper than 0.1 eV were 0.4 eV from measured ones on average, and anion vacancies' 0.6 eV; formation energies were 0.5 eV off for Schottky and Frenkel pairs, nearly all in halides, and a like calculation of neutral oxygen vacancies was 0.8 eV off."}, "notes": ["Charges from +2 to −2 were calculated, in a supercell of 64 atoms whose images lie 10.4 Å apart. There, at one mean-value k-point, away from Γ, VASP relaxed 17 defect structures with PBEsol, and then, with r²SCAN, the best at each charge that the defect held. A relaxation stops, often at its first step in the second functional, once it is predicted to gain under 4 meV more in the first or 8 meV in the second, and that gain is counted. One that runs out of steps may have up to 50 meV left. The size correction (after Kumagai and Oba) uses a static permittivity of 11.2 to 12.4 by axis.", "Only the nearest neighbours are listed, so longer bonds may be left out."], "caution": "Some of these results are doubtful; see the notes after them.", "structure": {"cell": {"a": 3.344, "b": 5.855, "c": 5.452}, "sites": [["In", "2a", 0, 0.1736, 0], ["Ga", "2b", 0.5, 0.3394, 0.499], ["N", "2a", 0, 0.1838, 0.6014], ["N", "2b", 0.5, 0.3573, 0.1423]], "relaxed_in": "r²SCAN", "starting_structure": "an ordered model of a disordered alloy, made by putting other elements into a structure from the Materials Project or the Crystallography Open Database and relaxing it with the learned potential PET-OMat"}, "values": {"host_band_gap_eV": 1.59, "stable_charges": null, "transition_levels": [{"charges": "+2/0", "above_valence_band_eV": 0.83, "below_conduction_band_eV": 0.76}], "formation_energy_with_fermi_level_at_valence_band_top_eV": {"+2": 4.52, "+1": 5.59, "0": 6.17, "-1": 7.95}, "formation_energy_with_fermi_level_in_mid_gap_eV": 6.11, "growth_for_these_energies": {"chemical_potentials_from_elements_at_0_K_eV": {"N": -0.2, "In": 0.0}, "in_equilibrium_with": ["the phases into which the crystal would decompose, in its place", "elemental In", "solid GaN from the Materials Project"]}, "capture_of_a_carrier": {"charge_before": 1, "captures": "electron", "zero_phonon_line_eV": 1.0, "relaxation_energy_eV": 1.55, "mean_phonon_energy_meV": 22, "huang_rhys_factor": 70.9, "classical_barrier_to_nonradiative_capture_eV": 0.05, "emission_peak_if_radiative_eV": null, "emission_width_at_300_K_eV": null}}, "ground_state": {"method": "r²SCAN", "program": "our DFT code", "energy_above_hull_meV_per_atom": 33, "magnetic_order": "none"}, "notes_on_the_results": {"notes": ["Aligned by the mean electrostatic potential, HSE06's valence-band top lies 0.52 eV below r²SCAN's, and its conduction-band bottom 0.21 eV above r²SCAN's, whose gap is 0.86 eV with the supercell's settings. Unless it is said below, a deep level stays put while those edges move, so its depth changes by that edge's shift.", "The level (+2/0) takes more than one electron at once (negative U), and there the charge +1 lies 0.24 eV higher. No negative state was found to be stable in the gap (though the crossing (0/−1) lies only 0.19 eV inside the conduction band).", "At a charge of +2, it has 3 N at 1.35 to 1.39 Å, where In had 4 N at 2.13 to 2.17 Å, and lies 0.8 Å off the site, and one N atom has moved 0.8 Å towards the defect's site. At a charge of 0, it has 2 N at 1.35 Å, where In had 4 N at 2.13 to 2.17 Å, and lies 0.8 Å off the site.", "By these energies the crystal can't form from N₂ at 1000 K and 1 bar (−1.03 eV for N), so, of the growths that its competing phases allow, the one that needs the least of that gas is taken, whether or not it is the best. These energies put the crystal 33 meV per atom above its competing phases of other formulas, so it is taken as level with them, which narrows the chemical potentials' range or fixes them.", "At a charge of +1 the defect can capture an electron from the conduction-band bottom, which frees 1.00 eV. The atoms then move, by 7.9 amu^½ Å in mass-weighted distance, and give 1.55 eV to phonons, which is more than that, so it gives off no light. Of that relaxation, 0.12 eV is the correction for the cell's size, mostly for the ions' polarisation beyond it. The motion and its forces are only those within the cell. By the forces that set off that motion, the phonons' mean energy is 22 meV, and so the Huang–Rhys factor is 71. The two states' parabolas cross 0.05 eV up, which is the classical barrier to capture without light. Any error in HSE06's gap passes into these energies. This capture is at the level (+1/0), 0.58 eV above the valence-band top and 1.00 eV below the conduction-band bottom. That isn't among the levels above, since the state at a charge of +1 misses being stable by 0.24 eV where it comes nearest. In that state, with one unpaired electron and 49% of the atoms' spin on one N, it has 3 N at 1.42 Å, where In had 4 N at 2.13 to 2.17 Å, and lies 0.7 Å off the site, and one N atom has moved 0.7 Å towards the defect's site. Stiff modes rule the phonons' mean energy, so the Huang–Rhys factor is a lower bound. In our tests in GaN, this method's emission peaks were 0.15 to 0.9 eV too low.", "A separate search, for the crystal's doping limits, found this defect lower, with a formation energy at the valence-band top of 4.21 eV at a charge of +3. So which charges are stable isn't settled, nor is any level or energy that this undercuts.", "These numbers aren't settled, and are only for information. The charges that came out stable are +2 and 0. With the Fermi level at the valence-band top, the formation energy came out at 11.37 eV at a charge of −2.", "The remaining notes are on the crystal's structure and ground state.", "At its size, the gap in r²SCAN is typically 20 to 40% too narrow, by our tests, and can be under half the real one."]}, "run_times": {"this_property": ["Our DFT code, r²SCAN single point (8 atoms, 90 k-points): 5 s on 4 vCPUs (AMD EPYC).", "Our DFT code, HSE06 single point (8 atoms, 160 k-points): 19 s on 16 vCPUs (AMD EPYC).", "Our DFT code, r²SCAN single point with band energies (8 atoms, 250 k-points, bands at 4 k-points): 8 s on 4 vCPUs (AMD EPYC).", "Our DFT code, r²SCAN DFPT Γ-point phonons, permittivity and Born charges with their ground state (8 atoms, 224 k-points, further k-points of its own for the field's response): 33 s on 16 vCPUs (AMD EPYC).", "pydefect, finite-size charge corrections, 17 runs: 2 to 4 s each on 4 vCPUs, summing to 49 s.", "Its runs, timed or not, include those on the perfect crystal, and any on an element, but not those behind its hull of competing phases."]}}